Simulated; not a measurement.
{"formula": "PdPt8In2", "space_group": "Immm", "property": "Bader charges", "method": {"name": "r²SCAN, with Bader's analysis of the density", "program": "our DFT code", "known_error": "In our tests on over 100 crystals, our DFT code's and VASP's mean charges of an element differed by 0.01 e in the median, and by about 0.3 e at most, in perchlorates, where our DFT code's match a calculation with all the electrons."}, "notes": ["Sites are numbered by element in the order of the structure's list, and are given only where an element's atoms differ by 0.05 e or more.", "A Bader charge is not an oxidation state: in a salt it's usually smaller, and in an alloy it also counts how the atoms share the space.", "Our own script averages the atoms' charges, and gives any maximum of the density on a bond between two like atoms of a non-metal or metalloid to those atoms.", "Electrons between the atoms, as in an electride, count as an atom's unless the density has a maximum there.", "The values leave out spin–orbit coupling."], "values": {"mean_charges_e": {"Pd": 0.16, "Pt": -0.29, "In": 1.08}, "charges_of_unlike_sites_e": {"Pt1": -0.34, "Pt2": -0.24, "Pt3": -0.29}, "mean_basin_volumes_Å3": {"Pd": 13.7, "Pt": 17.6, "In": 14.7}}, "structure": {"cell": {"a": 3.95, "b": 8.149, "c": 11.44}, "sites": [["Pd", "2a", 0, 0, 0], ["Pt", "4h", 0, 0.2594, 0.5], ["Pt", "4j", 0.5, 0, 0.1747], ["Pt", "8l", 0, 0.2483, 0.1637], ["In", "4i", 0, 0, 0.3514]], "relaxed_in": "r²SCAN", "starting_structure": "a calculated one from the Alexandria database"}, "ground_state": {"method": "r²SCAN", "program": "our DFT code", "energy_above_hull_meV_per_atom": 59, "magnetic_order": "none"}, "run_times": {"this_property": ["Our DFT code, r²SCAN single point with Bader charges (11 atoms, 540 k-points): 23 s on 16 vCPUs (Intel Xeon)."]}}